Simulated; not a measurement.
{"formula": "Pd8Zn2Se", "space_group": "P4/mmm", "property": "electric field gradients and quadrupole couplings", "method": {"name": "r²SCAN", "program": "dft", "known_error": "In our tests on 74 crystals, 83 quadrupole couplings of various elements lay typically 10% from the measured ones, and within 25% four times in five, though small ones can be far off."}, "notes": ["The gradients are for atoms at rest. Vzz is the tensor's principal value of largest size. A coupling is the size of eQVzz/h, for the isotope's tabulated quadrupole moment Q (Stone, IAEA, INDC(NDS)-0833, 2021). A site's number counts its element's sites in the structure's order."], "caution": "Some of these results are doubtful; see the notes after them.", "values": {"sites": {"Pd1": {"Vzz_1e21_V_per_m2": null}, "Pd2": {"Vzz_1e21_V_per_m2": null}, "Pd3": {"Vzz_1e21_V_per_m2": null}, "Zn": {"Vzz_1e21_V_per_m2": -0.08, "asymmetry": 0.0, "Vzz_axis": "along c", "isotope": "67Zn", "quadrupole_coupling_size_MHz": 0.229, "highest_NQR_line_MHz": 0.069}, "Se": {"Vzz_1e21_V_per_m2": -1.21, "asymmetry": 0.0}}}, "structure": {"cell": {"a": 3.905, "c": 11.001}, "sites": [["Pd", "2e", 0, 0.5, 0.5], ["Pd", "2g", 0, 0, 0.3231], ["Pd", "4i", 0, 0.5, 0.1487], ["Zn", "2h", 0.5, 0.5, 0.3265], ["Se", "1a", 0, 0, 0]], "relaxed_in": "r²SCAN", "starting_structure": "a calculated one from the Open Quantum Materials Database"}, "ground_state": {"method": "r²SCAN", "program": "dft", "energy_above_hull_meV_per_atom": 24, "magnetic_order": "none"}, "notes_on_the_results": {"notes": ["In 10²¹ V/m², Vzz comes out as +2.21 (asymmetry 0.64) at Pd1, −2.38 (asymmetry 0.00) at Pd2 and +3.29 (asymmetry 0.61) at Pd3. That isn't given as a value, since it's what is left of large parts that cancel, on which our codes have disagreed.", "At Zn, a coarser mesh of k-points changes the gradient by 8%.", "At Se, a coarser mesh of k-points may change the gradient by up to a quarter, or by 0.04 × 10²¹ V/m² where it is small."]}, "run_times": {"this_property": ["r²SCAN single point with electric field gradients, 2 runs (11 atoms): 20 s (486 k-points) and 33 s (1,024 k-points) on 4 vCPUs (AMD EPYC)."]}}